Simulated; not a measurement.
{"formula": "CuRhO2", "space_group": "R-3m", "property": "point defect", "of": {"defect": "Zn on Cu's site"}, "method": {"name": "HSE06 supercell at one k-point, with the atoms held where r²SCAN left them after a search in PBEsol, and corrected for its size", "program": "VASP 6.6.1, with our DFT code for the band gap and the permittivities, and pydefect 0.10.1 for the correction"}, "notes": ["Charges from +1 to −1 were calculated, in a supercell of 72 atoms whose images lie 9.6 Å apart. There, at one mean-value k-point, away from Γ, VASP relaxed eight defect structures with PBEsol, and then, with r²SCAN, the best at each charge that the defect held. A relaxation stops, often at its first step in the second functional, once it is predicted to gain under 4 meV more in the first or 8 meV in the second, and that gain is counted. One that runs out of steps may have up to 50 meV left. The size correction (after Kumagai and Oba) uses a static permittivity of 9.2 to 12.3 by axis.", "Only the nearest neighbours are listed, so longer bonds may be left out.", "The remaining notes are on the crystal's structure and ground state.", "r²SCAN puts Cu's and Ag's filled d levels too high, so such a compound's gap is typically 0.8 to 1.5 eV too narrow, and can close."], "caution": "Some of these results are doubtful; see the notes after them.", "structure": {"cell": {"a": 3.085, "c": 17.024}, "sites": [["Cu", "3a", 0, 0, 0], ["Rh", "3b", 0, 0, 0.5], ["O", "6c", 0, 0, 0.1072]], "relaxed_in": "r²SCAN", "starting_structure": "a measured one from the Crystallography Open Database"}, "values": {"host_band_gap_eV": 2.25, "stable_charges": [1, 0], "further_charges_may_be_stable": true, "transition_levels": [{"charges": "+1/0", "above_valence_band_eV": null, "below_conduction_band_eV": null}]}, "ground_state": {"method": "r²SCAN", "program": "our DFT code", "energy_above_hull_meV_per_atom": 0, "magnetic_order": "none"}, "notes_on_the_results": {"notes": ["VASP then ran HSE06 on three of the defect's structures and on the perfect cell, with the atoms held. Those are the states that were stable in r²SCAN or might become so, and the hybrid hasn't tested any other charge. The valence-band top is the perfect cell's highest level, moved by r²SCAN's step from its k-point to the true top, and the gap of 2.3 eV is HSE06's by our DFT code.", "A carrier is widely spread in the hybrid. In so small a cell its exchange with itself and the size correction then make its level too deep, so that isn't settled.", "A charge of −1 isn't counted, since its last carriers are probably the band's own, which only so small a cell holds near the defect.", "As the Fermi level rises through the gap, the defect's charge seems to go from +1 to 0, then −1. (+1/0) isn't settled, and came out 1.70 eV above the valence-band top and 0.55 eV below the conduction-band bottom. (0/−1) isn't settled, and came out 2.17 eV above the valence-band top and 0.09 eV below the conduction-band bottom.", "Counting from the valence-band top, the study from r²SCAN's energies, in the same gap, has (+1/0) at 2.08 eV.", "At a charge of +1, it has 2 O at 1.87 Å, where Cu had 2 O at 1.83 Å, and lies 0.4 Å off the site. At a charge of 0, with one unpaired electron and 46% of the atoms' spin on one Zn, two Cu and one Rh, it has 2 O at 1.92 Å, where Cu had 2 O at 1.83 Å, and lies 0.5 Å off the site. At a charge of −1, it has 2 O at 1.96 Å, where Cu had 2 O at 1.83 Å, and lies 0.6 Å off the site.", "At a charge of −1 a carrier has a wide orbital, which in so small a cell gains up to 0.16 eV too much by exchange with itself, so it may be bound that much less.", "This method has missed carriers that trap themselves on low-spin Co in its oxides, so it may miss one on Rh here, and a level near a band edge may in truth be deeper. At a charge of −1 the extra electrons spread widely from each of the search's usual starting structures that settled in PBEsol, whose conduction band lies too low. So two distorted starting structures were relaxed again at a k-point where that band lies 0.29 eV higher. None gave a settled structure with those electrons localised in the gap. A DX centre isn't ruled out."], "on_the_method": {"known_error": "Twenty donors' levels were 0.13 eV from measured ones on average, but the eight deeper than 0.1 eV were 0.3 off and the worst 1.2."}}, "run_times": {"this_property": ["Our DFT code, r²SCAN single point (4 atoms, 256 k-points): 4 s on 4 vCPUs (AMD EPYC).", "Our DFT code, HSE06 single point with band energies (4 atoms, 432 k-points, bands at 4 k-points): 44 s on 16 vCPUs (AMD EPYC).", "Our DFT code, r²SCAN single point with band energies (4 atoms, 400 k-points, bands at 4 k-points): 6 s on 4 vCPUs (AMD EPYC).", "Our DFT code, r²SCAN DFPT Γ-point phonons, permittivity and Born charges with their ground state (4 atoms, 500 k-points, further k-points of its own for the field's response): 29 s on 4 vCPUs (Intel Xeon Platinum 8488C).", "pydefect, finite-size charge corrections, 9 runs: 2 to 3 s each on 4 vCPUs (AMD EPYC), summing to 22 s.", "Its runs, timed or not, include those on the perfect crystal, and the semilocal search for the defect's structures."]}}